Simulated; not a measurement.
{"formula": "TlMgInBr6", "space_group": "P312", "property": "spin–orbit splittings at the band edges", "method": {"name": "r²SCAN with spin–orbit coupling", "program": "dft", "known_error": "In our tests on 11 semiconductors with no atom heavier than tellurium, r²SCAN's split-off energies were typically 5% under the measured ones (in Carrier and Wei, arXiv:cond-mat/0403409), while its gaps are usually too narrow, and its spin splittings have had only one test against measurement (Sakano et al., arXiv:1205.3005)."}, "notes": ["The bands, and so the gap, were made self-consistent with spin–orbit coupling, with no atom moved.", "Coordinates of k are in the reciprocal axes of the conventional cell.", "The remaining notes are on the crystal's structure and ground state.", "Without spin–orbit coupling, the gap in r²SCAN+rVV10 of a halide of Tl or Pb is typically about 10% too narrow.", "With spin–orbit coupling a gap in r²SCAN+rVV10 is usually too narrow, so it needn't be nearer the real one than the gap without."], "structure": {"cell": {"a": 6.919, "c": 7.099}, "sites": [["Tl", "1a", 0, 0, 0], ["Mg", "1d", "1/3", "2/3", 0.5], ["In", "1f", "2/3", "1/3", 0.5], ["Br", "6l", 0.0018, 0.3717, 0.7182]], "relaxed_in": "r²SCAN+rVV10", "starting_structure": "a calculated one from the Alexandria database"}, "values": {"r²SCAN_gap_without_the_coupling_eV": 2.74, "r²SCAN_gap_with_the_coupling_eV": 2.62, "valence_top_at": "near k = (0.67, −0.33, 0.17)", "conduction_bottom_at": "near k = (0.67, −0.33, 0.31)", "valence_spin_splitting_meV": 14, "conduction_spin_splitting_meV": 120}, "ground_state": {"method": "r²SCAN+rVV10", "program": "dft", "energy_above_hull_meV_per_atom": 30, "magnetic_order": "none"}, "notes_on_the_results": {"notes": ["Without the coupling, neither edge is a threefold level that lies clear of the other bands, so no split-off energy is given.", "Spins at the valence edge: the band's two branches lie 14 meV apart, with their spins along [0 0 1]. The edge is a valley away from the k-points at which time reversal makes them meet, so it has no linear coefficient. Of such points the band comes nearest to the edge at A, 196 meV lower, near which its branches part by 2αk, with α of 0.10 eV Å across [0 0 1] and under 0.05 along it.", "Spins at the conduction edge: the band's two branches lie 115 meV apart, with their spins along [0 0 1]. The edge is a valley away from the k-points at which time reversal makes them meet, so it has no linear coefficient. Of such points the band comes nearest to the edge at A, 206 meV higher, near which its branches part by 2αk, with α of 0.29 eV Å across [0 0 1] and 0.13 along it."]}, "run_times": {"this_property": ["r²SCAN single point, 2 runs (9 atoms): 11 s (4×4×4 k-mesh) and 14 s (150 k-points) on 4 vCPUs (Intel Xeon).", "r²SCAN single point with band energies, 2 runs (9 atoms, 4×4×4 k-mesh): 15 s (bands at 13 k-points) and 22 s (bands at 36 k-points) on 4 vCPUs (Intel Xeon).", "r²SCAN+SOC single point with band energies (9 atoms, 4×4×4 k-mesh, with a search for the band edges over many further k-points): 37 s on 16 vCPUs (Intel Xeon).", "Together these used 14 vCPU-minutes."]}}